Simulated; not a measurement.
{"film": "amorphous In–Ga–Zn oxide (In:Ga:Zn = 1:1:4)", "defect": "none", "method": "Plane-wave PAW DFT in VASP 6.6.1, with the potentials In_d, Ga_d_GW, Zn, O and H, at 450 eV, in a periodic amorphous cell of about 72 metal atoms, made self-consistent at the one k-point (¼, ¼, ¼). Each run begins with a rough one in PBEsol, which in a charged cell gives a BRMIX warning, as it starts from neutral atoms. Every run is a single point at a structure that r²SCAN relaxed in our DFT code, in a cell that a learned potential had quenched. The O K edge is the absorption of X-rays by one O's 1s electron, in the dipole approximation, as the mean of three polarisations. The cell is made self-consistent, without spin, with a whole 1s electron or half of one taken from that O and from the cell, in the meta-GGA r²SCAN or LAK. With that density held, the empty levels are found at four special k-points. A line's energy is its level, plus the cost in total energy of the whole hole in the same functional, plus one constant for each method, which puts crystalline ZnO's highest peak at 537.6 eV, the median of seven published spectra, which span 1.1 eV. Lines are Gaussians, 1 eV wide at half height, and there are no vibrations or excitations of a second electron. Everything is for 528 to 548 eV. The edge is where the cross-section first reaches 0.25 Mb, the mean energy is weighted by it, and a peak is a maximum that stands out by 3% of the highest. An initial-state shift is the depth of r²SCAN's 1s level with no hole, less the mean in the perfect cell. The O were drawn at random. In, Ga and Zn count as bonded to O within 2.65, 2.35 and 2.5 Å, and to H within 2.45, 2.2 and 2.25, and H to O within 1.3.", "film's_making": "The film is modelled by 6 cubic, periodic and stoichiometric cells of 156 atoms, with no surface and no hydrogen of their own. A learned potential cooled each from a melt, at 10 K/ps from 1,900 to 700 K, at no pressure. 2 more of this film's cells were dropped for beginning to crystallise. r²SCAN relaxed the cells to zero pressure, though a cube keeps a shear stress of about 1 GPa, and aged them: it put a vacancy (neutral, and +2) or a proton at each O, or a hydride beside each metal atom, relaxed, undid that and relaxed again, and kept any form that was over 0.04 eV lower with no O–O or metal–metal bond. A wider search can still find lower ones. A sputtered or ALD film isn't made so, and its structure may differ.", "known_errors": "At three sites in r²SCAN with a whole hole, a 3×3×3 mesh in place of the four k-points changed the cross-section by 1% on average, and moved the edge and peaks by at most 0.1 eV, though a faint peak can come or go. No larger cell was tried, and no second code has repeated a spectrum.", "lab_check": "Six measured peaks of crystalline β-Ga₂O₃, In₂O₃ and Mg(OH)₂ were compared with our nearest ones. On the scale that we had fixed beforehand, from the highest peaks of ZnO and MgO, r²SCAN's with a whole hole were 1.0 eV off on average, or 30% of the peaks' spacing, which misses our bar of 15%. That matched different peaks of MgO, so after seeing the spectra we set the scale here on ZnO alone. On it the miss is 0.5 eV (15%) with a whole hole in either functional, which is no fresh test. Half a hole does as well on the oxides, but gives no separate first peak in the hydroxide. The heights weren't checked, and we found no measured spectrum of a film like these or of a defect.", "series": "O K edges: perfect cells of amorphous In–Ga–Zn oxide (In:Ga:Zn = 1:1:4)", "cell": {"name": "cell 3", "atoms": "In12 Ga12 Zn48 O84", "side_Å": 12.46, "film's_density_g/cm³": 5.7}, "atoms": [{"O": "atom 78", "neighbours_(and_how_many_O_each_metal_has)": "Ga at 1.89 Å (4 O), Zn at 2.03 Å (4 O), Ga at 2.15 Å (5 O), In at 2.17 Å (5 O)", "initial-state_shift_in_r²SCAN_eV": 0.27, "cross-section_in_Mb_at_every_0.5_eV_from_528_eV": {"r²SCAN, whole hole": "0.00 0.00 0.00 0.00 0.00 0.01 0.03 0.09 0.17 0.31 0.54 0.81 0.99 1.13 1.10 0.89 0.84 0.87 0.81 0.73 0.67 0.64 0.63 0.64 0.68 0.65 0.57 0.49 0.42 0.37 0.37 0.39 0.42 0.43 0.39 0.37 0.35 0.35 0.36 0.38 0.39"}, "peaks_in_eV_(and_Mb)": {"r²SCAN, whole hole": "534.7 (1.15), 536.4 (0.87), 540.0 (0.68), 544.3 (0.43)", "r²SCAN, half a hole": "534.6 (1.16), 536.4 (1.04), 539.8 (0.84), 543.8 (0.52)", "LAK, whole hole": "534.7 (1.13), 540.2 (0.65), 544.3 (0.42)"}, "edge_eV": {"r²SCAN, whole hole": 532.32, "r²SCAN, half a hole": 532.19, "LAK, whole hole": 532.31}, "mean_energy_eV": {"r²SCAN, whole hole": 538.72, "r²SCAN, half a hole": 539.0, "LAK, whole hole": 538.73}}, {"O": "atom 125", "neighbours_(and_how_many_O_each_metal_has)": "Ga at 1.82 Å (4 O), Zn at 1.98 Å (4 O), Zn at 2.04 Å (4 O), Zn at 2.13 Å (5 O)", "initial-state_shift_in_r²SCAN_eV": 0.2, "cross-section_in_Mb_at_every_0.5_eV_from_528_eV": {"r²SCAN, whole hole": "0.00 0.00 0.00 0.00 0.00 0.00 0.02 0.06 0.15 0.30 0.51 0.72 0.80 0.84 0.97 1.07 1.08 0.97 0.79 0.74 0.80 0.86 0.86 0.73 0.61 0.52 0.45 0.45 0.47 0.47 0.46 0.43 0.38 0.32 0.28 0.30 0.35 0.35 0.35 0.41 0.42"}, "peaks_in_eV_(and_Mb)": {"r²SCAN, whole hole": "535.8 (1.09), 538.7 (0.87), 542.5 (0.47)", "r²SCAN, half a hole": "535.9 (1.20), 538.6 (1.08), 547.4 (0.49)", "LAK, whole hole": "535.8 (1.08), 538.7 (0.86)"}, "edge_eV": {"r²SCAN, whole hole": 532.36, "r²SCAN, half a hole": 532.32, "LAK, whole hole": 532.26}, "mean_energy_eV": {"r²SCAN, whole hole": 538.78, "r²SCAN, half a hole": 539.14, "LAK, whole hole": 538.74}}, {"O": "atom 129", "neighbours_(and_how_many_O_each_metal_has)": "Ga at 1.86 Å (4 O), Ga at 1.87 Å (4 O), Zn at 1.89 Å (4 O)", "initial-state_shift_in_r²SCAN_eV": 0.53, "cross-section_in_Mb_at_every_0.5_eV_from_528_eV": {"r²SCAN, whole hole": "0.00 0.00 0.00 0.00 0.00 0.00 0.00 0.01 0.04 0.13 0.28 0.41 0.60 0.92 1.20 1.34 1.26 1.23 1.21 1.02 0.80 0.64 0.57 0.56 0.54 0.47 0.43 0.41 0.38 0.36 0.33 0.34 0.33 0.32 0.33 0.38 0.42 0.40 0.34 0.32 0.33"}, "peaks_in_eV_(and_Mb)": {"r²SCAN, whole hole": "535.5 (1.34), 546.1 (0.42)", "r²SCAN, half a hole": "537.2 (1.46), 545.7 (0.47)", "LAK, whole hole": "535.5 (1.30), 545.9 (0.41)"}, "edge_eV": {"r²SCAN, whole hole": 532.92, "r²SCAN, half a hole": 533.16, "LAK, whole hole": 532.81}, "mean_energy_eV": {"r²SCAN, whole hole": 538.76, "r²SCAN, half a hole": 539.21, "LAK, whole hole": 538.69}}, {"O": "atom 89", "neighbours_(and_how_many_O_each_metal_has)": "Zn at 1.87 Å (4 O), Zn at 1.94 Å (5 O), Zn at 2.03 Å (6 O), Ga at 2.04 Å (5 O)", "initial-state_shift_in_r²SCAN_eV": -0.38, "cross-section_in_Mb_at_every_0.5_eV_from_528_eV": {"r²SCAN, whole hole": "0.00 0.00 0.00 0.00 0.00 0.01 0.05 0.10 0.19 0.32 0.45 0.56 0.74 0.99 0.99 0.82 0.78 0.88 0.98 0.98 0.86 0.76 0.66 0.55 0.54 0.61 0.63 0.56 0.51 0.45 0.43 0.46 0.45 0.40 0.38 0.38 0.37 0.34 0.31 0.33 0.33"}, "peaks_in_eV_(and_Mb)": {"r²SCAN, whole hole": "534.7 (1.03), 537.2 (1.00), 540.8 (0.64), 543.7 (0.47)", "r²SCAN, half a hole": "534.6 (0.96), 537.7 (1.14), 540.7 (0.80), 543.4 (0.60)", "LAK, whole hole": "534.7 (1.01), 537.2 (0.99), 540.8 (0.59), 543.7 (0.46)"}, "edge_eV": {"r²SCAN, whole hole": 532.24, "r²SCAN, half a hole": 532.15, "LAK, whole hole": 532.14}, "mean_energy_eV": {"r²SCAN, whole hole": 538.89, "r²SCAN, half a hole": 539.22, "LAK, whole hole": 538.84}}, {"O": "atom 143", "neighbours_(and_how_many_O_each_metal_has)": "Ga at 1.87 Å (4 O), Zn at 2.04 Å (4 O), In at 2.18 Å (5 O), Zn at 2.23 Å (5 O)", "initial-state_shift_in_r²SCAN_eV": 0.18, "cross-section_in_Mb_at_every_0.5_eV_from_528_eV": {"r²SCAN, whole hole": "0.00 0.00 0.00 0.00 0.00 0.00 0.02 0.06 0.15 0.33 0.58 0.78 0.97 1.05 0.94 0.92 1.06 1.08 0.97 0.92 0.88 0.74 0.61 0.52 0.42 0.37 0.39 0.41 0.40 0.37 0.34 0.34 0.39 0.44 0.48 0.47 0.42 0.38 0.35 0.33 0.32"}, "peaks_in_eV_(and_Mb)": {"r²SCAN, whole hole": "534.4 (1.05), 536.3 (1.10), 541.6 (0.41), 545.2 (0.48)", "r²SCAN, half a hole": "534.2 (0.89), 536.3 (1.23), 537.6 (1.28), 544.9 (0.56)", "LAK, whole hole": "534.4 (1.00), 536.2 (1.08), 541.5 (0.40), 545.2 (0.47)"}, "edge_eV": {"r²SCAN, whole hole": 532.31, "r²SCAN, half a hole": 532.13, "LAK, whole hole": 532.24}, "mean_energy_eV": {"r²SCAN, whole hole": 538.64, "r²SCAN, half a hole": 538.93, "LAK, whole hole": 538.62}}, {"O": "atom 140", "neighbours_(and_how_many_O_each_metal_has)": "Zn at 1.97 Å (4 O), Zn at 1.99 Å (4 O), Zn at 2.01 Å (4 O), Zn at 2.03 Å (4 O)", "initial-state_shift_in_r²SCAN_eV": -0.35, "cross-section_in_Mb_at_every_0.5_eV_from_528_eV": {"r²SCAN, whole hole": "0.00 0.00 0.00 0.00 0.00 0.02 0.05 0.13 0.26 0.41 0.55 0.67 0.78 0.85 0.86 0.91 1.00 1.21 1.44 1.32 0.94 0.66 0.49 0.38 0.33 0.31 0.27 0.25 0.25 0.30 0.35 0.37 0.36 0.38 0.44 0.48 0.44 0.41 0.39 0.38 0.41"}, "peaks_in_eV_(and_Mb)": {"r²SCAN, whole hole": "537.1 (1.45), 545.4 (0.48)", "r²SCAN, half a hole": "537.2 (1.74), 545.0 (0.52)", "LAK, whole hole": "537.1 (1.39), 545.5 (0.46)"}, "edge_eV": {"r²SCAN, whole hole": 531.98, "r²SCAN, half a hole": 531.79, "LAK, whole hole": 531.91}, "mean_energy_eV": {"r²SCAN, whole hole": 538.55, "r²SCAN, half a hole": 538.82, "LAK, whole hole": 538.51}}, {"O": "atom 115", "neighbours_(and_how_many_O_each_metal_has)": "Ga at 1.86 Å (4 O), Ga at 1.91 Å (4 O), Zn at 2.06 Å (4 O)", "initial-state_shift_in_r²SCAN_eV": 0.19, "cross-section_in_Mb_at_every_0.5_eV_from_528_eV": {"r²SCAN, whole hole": "0.00 0.00 0.00 0.00 0.00 0.00 0.01 0.04 0.09 0.18 0.34 0.62 0.90 1.06 1.06 0.98 0.96 1.08 1.25 1.29 1.20 0.92 0.70 0.59 0.55 0.49 0.40 0.34 0.30 0.27 0.24 0.23 0.23 0.23 0.22 0.23 0.25 0.27 0.28 0.32 0.35"}, "peaks_in_eV_(and_Mb)": {"r²SCAN, whole hole": "534.7 (1.08), 537.4 (1.29)", "r²SCAN, half a hole": "537.7 (1.66)", "LAK, whole hole": "534.7 (1.05), 537.1 (1.22)"}, "edge_eV": {"r²SCAN, whole hole": 532.76, "r²SCAN, half a hole": 532.76, "LAK, whole hole": 532.75}, "mean_energy_eV": {"r²SCAN, whole hole": 538.27, "r²SCAN, half a hole": 538.71, "LAK, whole hole": 538.27}}, {"O": "atom 117", "neighbours_(and_how_many_O_each_metal_has)": "Ga at 1.83 Å (4 O), Zn at 1.98 Å (4 O), In at 2.14 Å (5 O)", "initial-state_shift_in_r²SCAN_eV": -0.21, "cross-section_in_Mb_at_every_0.5_eV_from_528_eV": {"r²SCAN, whole hole": "0.00 0.00 0.00 0.00 0.00 0.01 0.04 0.12 0.27 0.50 0.78 0.94 0.87 0.84 0.96 0.99 0.90 0.84 0.82 0.85 0.83 0.62 0.46 0.41 0.42 0.46 0.44 0.36 0.35 0.37 0.39 0.40 0.41 0.43 0.45 0.39 0.32 0.34 0.33 0.31 0.31"}, "peaks_in_eV_(and_Mb)": {"r²SCAN, whole hole": "533.5 (0.94), 535.3 (1.00), 537.7 (0.87), 540.6 (0.46), 544.9 (0.45)", "r²SCAN, half a hole": "537.4 (1.12), 540.3 (0.64), 544.6 (0.52)", "LAK, whole hole": "533.4 (0.92), 535.2 (0.98), 537.7 (0.82), 540.6 (0.43), 544.8 (0.44)"}, "edge_eV": {"r²SCAN, whole hole": 531.95, "r²SCAN, half a hole": 531.85, "LAK, whole hole": 531.87}, "mean_energy_eV": {"r²SCAN, whole hole": 538.43, "r²SCAN, half a hole": 538.71, "LAK, whole hole": 538.37}}], "mean_spectrum_of_those_atoms": {"cross-section_in_Mb_at_every_0.5_eV_from_528_eV": {"r²SCAN, whole hole": "0.00 0.00 0.00 0.00 0.00 0.01 0.03 0.08 0.16 0.31 0.50 0.69 0.83 0.96 1.01 0.99 0.98 1.02 1.03 0.98 0.87 0.73 0.62 0.55 0.51 0.49 0.45 0.41 0.39 0.37 0.36 0.37 0.37 0.37 0.37 0.37 0.37 0.35 0.34 0.35 0.36", "r²SCAN, half a hole": "0.00 0.00 0.00 0.00 0.01 0.02 0.06 0.11 0.20 0.32 0.45 0.58 0.72 0.85 0.91 0.95 1.03 1.13 1.22 1.26 1.18 1.01 0.85 0.76 0.70 0.65 0.59 0.55 0.51 0.48 0.46 0.46 0.45 0.44 0.44 0.44 0.42 0.40 0.40 0.41 0.40", "LAK, whole hole": "0.00 0.00 0.00 0.00 0.00 0.01 0.03 0.09 0.18 0.33 0.52 0.68 0.82 0.94 0.99 0.97 0.97 0.99 0.99 0.93 0.83 0.70 0.59 0.52 0.49 0.46 0.43 0.40 0.38 0.36 0.36 0.36 0.37 0.36 0.37 0.37 0.35 0.34 0.33 0.34 0.35"}, "peaks_in_eV_(and_Mb)": {"r²SCAN, whole hole": "536.9 (1.04)", "r²SCAN, half a hole": "537.4 (1.26)", "LAK, whole hole": "536.7 (0.99)"}, "edge_eV": {"r²SCAN, whole hole": 532.31, "r²SCAN, half a hole": 532.22, "LAK, whole hole": 532.24}, "mean_energy_eV": {"r²SCAN, whole hole": 538.63, "r²SCAN, half a hole": 538.97, "LAK, whole hole": 538.6}}, "run_times": ["r²SCAN ground state, with core levels and field gradients, in VASP (156 atoms): 456 s on 16 vCPUs (AMD EPYC).", "r²SCAN single point with a core hole, and its absorption at that density, in VASP, 8 runs (156 atoms): 1,368 to 2,789 s each on 16 vCPUs (AMD EPYC, Intel Xeon).", "r²SCAN single point with half a core hole, and its absorption at that density, in VASP, 8 runs (156 atoms): 1,056 to 5,458 s each on 16 vCPUs (AMD EPYC, Intel Xeon).", "LAK single point with a core hole, and its absorption at that density, in VASP, 8 runs (156 atoms): 1,221 to 2,365 s each on 16 vCPUs (AMD EPYC, Intel Xeon).", "LAK ground state, with core levels and field gradients, in VASP (156 atoms): 704 s on 16 vCPUs (AMD EPYC)."]}